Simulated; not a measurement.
{"formula": "As2SeS2", "space_group": "P2_1/c", "property": "point defect", "of": {"defect": "N on Se's site"}, "method": {"name": "HSE06 supercell at one k-point, with the atoms held where r²SCAN+rVV10 left them after a search in PBEsol, and corrected for its size", "program": "VASP 6.6.1, with our DFT code for the band gap and the permittivities, and pydefect 0.10.1 for the correction"}, "notes": ["Charges from +1 to −1 were calculated, in a supercell of 60 atoms whose images lie 9.5 Å apart. There, at one mean-value k-point, away from Γ, VASP relaxed nine defect structures with PBEsol, and then, with r²SCAN+rVV10, the best at each charge that the defect held. A relaxation stops, often at its first step in the second functional, once it is predicted to gain under 4 meV more in the first or 8 meV in the second, and that gain is counted. One that runs out of steps may have up to 50 meV left. The size correction (after Kumagai and Oba) uses a static permittivity of 7.8 to 15.4 by axis.", "Only the nearest neighbours are listed, so longer bonds may be left out.", "The remaining notes are on the crystal's structure and ground state.", "The gap in r²SCAN+rVV10 is typically 20 to 30% too narrow, by our tests."], "caution": "The crystal's structure or ground state is in some doubt; see the notes after the results.", "values": {"host_band_gap_eV": 1.79, "stable_charges": [1, 0, -1], "transition_levels": [{"charges": "+1/0", "above_valence_band_eV": 0.34, "below_conduction_band_eV": 1.45}, {"charges": "0/-1", "above_valence_band_eV": 0.6, "below_conduction_band_eV": 1.19}]}, "structure": {"cell": {"a": 4.483, "b": 9.459, "c": 11.922, "beta": 107.48}, "sites": [["As", "4e", 0.053, 0.1288, 0.2786], ["As", "4e", 0.288, 0.673, 0.9832], ["Se", "4e", 0.1803, 0.0825, 0.6633], ["S", "4e", 0.0603, 0.7044, 0.5987], ["S", "4e", 0.3688, 0.6313, 0.3831]], "relaxed_in": "r²SCAN+rVV10", "starting_structure": "a calculated one from the Materials Project"}, "ground_state": {"method": "r²SCAN+rVV10", "program": "our DFT code", "energy_above_hull_meV_per_atom": 20, "magnetic_order": "none"}, "notes_on_the_results": {"notes": ["VASP then ran HSE06 on four of the defect's structures and on the perfect cell, with the atoms held. Those are the states that were stable in r²SCAN or might become so, and the hybrid hasn't tested any other charge. The valence-band top is the perfect cell's highest level, moved by r²SCAN's step from its k-point to the true top, and the gap of 1.8 eV is HSE06's by our DFT code.", "As the Fermi level rises through the gap, the defect's charge goes from +1 to 0, then −1. (+1/0) lies 0.34 eV above the valence-band top and 1.45 eV below the conduction-band bottom. (0/−1) lies 0.60 eV above the valence-band top and 1.19 eV below the conduction-band bottom.", "Counting from the valence-band top, the study from r²SCAN+rVV10's energies, in the same gap, has (+1/0) at 0.22 eV; (0/−1) at 0.62 eV.", "At a charge of −1, it has 2 As at 1.82 Å, where Se had 2 As at 2.45 Å, and lies 0.7 Å off the site. At a charge of 0, with one unpaired electron and 37% of the atoms' spin on one N, it has 2 As at 1.79 to 1.83 Å, where Se had 2 As at 2.45 Å, and lies 0.7 Å off the site. At a charge of +1, it has 2 As at 1.74 to 1.85 Å, where Se had 2 As at 2.45 Å, and lies 1.0 Å off the site, and one S atom has moved 1.2 Å off its site, and two S have formed a bond of 2.06 Å.", "The remaining notes are on the crystal's structure and ground state.", "The crystal's relaxation moved far from the starting structure.", "The crystal lies 20 meV per atom above another structure of this formula, one from our own calculations in space group P2_1/c too but with its atoms arranged differently."], "on_the_method": {"known_error": "Only two deep acceptors' levels were checked, which were 0.06 and 0.13 eV deeper than measured."}}, "run_times": {"this_property": ["Our DFT code, r²SCAN single point (20 atoms, 20 k-points): 13 s on 4 vCPUs (AMD EPYC).", "Our DFT code, r²SCAN single point (20 atoms, 84 k-points): 14 s on 16 vCPUs (AMD EPYC).", "Our DFT code, r²SCAN single point with band energies, 2 runs (20 atoms, 20 k-points): 9 s (bands at 19 k-points) and 15 s (bands at 63 k-points) on 16 vCPUs (AMD EPYC).", "Our DFT code, HSE06 single point with band energies (20 atoms, 45 k-points, bands at 2 k-points): 3.9 min on 32 vCPUs (AMD EPYC).", "Our DFT code, r²SCAN single point with band energies (20 atoms, 48 k-points, bands at 4 k-points): 9 s on 16 vCPUs (AMD EPYC).", "Our DFT code, r²SCAN DFPT Γ-point phonons, permittivity and Born charges with their ground state (20 atoms, 48 k-points, further k-points of its own for the field's response): 2.5 min on 16 vCPUs (AMD EPYC).", "pydefect, finite-size charge corrections, 13 runs: 2 to 5 s each on 4 vCPUs, summing to 38 s.", "Its runs, timed or not, include those on the perfect crystal, and the semilocal search for the defect's structures."]}}